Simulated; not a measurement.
{"formula": "SrV10O15", "space_group": "Cmce", "property": "surface energy and band edges", "of": {"face": "(1 1 1)", "terminations": ["half a plane of V, with O (out of VO2) at 0.29 Å and VO at 0.90 Å beneath it as cut", "O, with VO (out of VO2) at 0.32 Å, O at 0.53 Å, half a plane of V at 0.65 Å and O at 0.78 Å beneath it as cut"]}, "method": {"name": "r²SCAN+U (U = 1 eV on V) on a slab", "program": "dft"}, "notes": ["The cut isn't flat, but goes round some atoms.", "The cut breaks 15.0 V–O (2.00 to 2.20 Å), 10.7 Sr–O (2.74 to 3.01 Å) and 1.1 V–V (2.50 Å) bonds per nm², for the two new faces together.", "The slab's two sides differ, so its energy and stress are their means, and any pair of numbers is in the order of the terminations.", "With a U, the d or f electrons at a face may have several states, and no other was sought.", "The slab is bare and stoichiometric. A learned potential (PET-OMat) chose its cut.", "The remaining notes are on the crystal's structure and ground state.", "In our tests on oxides, the gap in r²SCAN with a U missed measured ones by 0.5 eV on average, and was about as often too wide as too narrow.", "r²SCAN+U can choose the wrong magnetic order, or give one to a crystal that really has none."], "caution": "Some of these results are doubtful; see the notes after them.", "values": {"mean_surface_energy_J_per_m2": null, "ionisation_energy_eV": null, "electron_affinity_eV": null}, "structure": {"cell": {"a": 11.558, "b": 10.162, "c": 9.466}, "sites": [["Sr", "4a", 0, 0, 0], ["V", "8f", 0, 0.1785, 0.3693], ["V", "16g", 0.1246, 0.0853, 0.6432], ["V", "16g", 0.2444, 0.1661, 0.1179], ["O", "4b", 0.5, 0, 0], ["O", "8d", 0.2588, 0, 0], ["O", "8e", 0.25, 0.3226, 0.25], ["O", "8f", 0, 0.1523, 0.7609], ["O", "16g", 0.122, 0.2612, 0.0048], ["O", "16g", 0.1252, 0.0875, 0.2561]], "relaxed_in": "r²SCAN+U (U = 1 eV on V)", "starting_structure": "a measured one from the Crystallography Open Database", "slab": {"atoms": 156, "thickness_A": 17.9, "surface_cell": {"a": 7.67, "b": 12.21, "gamma": 85.4}}}, "ground_state": {"method": "r²SCAN+U", "program": "dft", "energy_above_hull_meV_per_atom": 0, "magnetic_order": "antiferromagnetic", "kind_of_order_is_decided_in_this_method": false}, "notes_on_the_results": {"notes": ["As cut, the slab has an electric field inside, from a polar cut or from charge that passes between its sides, and it wasn't relaxed. Another termination of this face needn't have one. Such a field tilts a slab's levels, and makes its energy depend on its thickness. So its figures are unreliable, and none is given as a value.", "The remaining notes are on the crystal's structure and ground state.", "The magnetic order is undecided, since the lowest states are too close to rank with confidence.", "In its magnetic order, a distortion strains the crystal by up to 0.3% and shifts atoms by up to 0.02 Å, which is averaged out in the structure that is given."], "on_the_method": {"known_error": "None applies, since it gives no value."}}, "run_times": {"this_property": ["The learned potential PET-OMat, first guess at the structure, which DFT may not use (52 atoms): 14 s on 4 vCPUs (AMD EPYC).", "The learned potential PET-OMat, screening and relaxations of candidate slabs, 8 runs: from 9 s (at most 96 atoms) to 12 min (at most 200 atoms, 12 faces) on 16 vCPUs, summing to 22 min.", "r²SCAN+U single point, 5 runs (156 atoms, spin-polarised, cell with vacuum): from 14 min (12 k-points) to 78 min (40 k-points) on 32 vCPUs, summing to 3.2 h.", "r²SCAN+U single point, 7 runs (spin-polarised): from 93 s (52 atoms, 60 k-points) to 12 min (52 atoms, 440 k-points) on 16 vCPUs (AMD EPYC), summing to 34 min.", "r²SCAN+U relaxation in a fixed cell, 6 runs (spin-polarised): from 4.8 min (52 atoms, 60 k-points, 5 steps) to 18 min (104 atoms, 9 k-points, cell with vacuum, 14 steps) on 16 vCPUs (AMD EPYC), summing to 70 min.", "r²SCAN+U single point with band energies, 2 runs (52 atoms, bands at 1 k-point, spin-polarised): 39 s (16 k-points) and 73 s (45 k-points) on 16 vCPUs (AMD EPYC).", "HSE06 single point with band energies (52 atoms, 16 k-points, bands at 2 k-points, spin-polarised): 5.0 min on 32 vCPUs (AMD EPYC).", "Together these used 139 vCPU-hours.", "These runs were for 4 cuts of its faces together."]}}